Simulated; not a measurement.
{"formula": "Si3N4", "space_group": "P31c", "property": "doping limits", "method": {"name": "r²SCAN supercells of the charged native defects, at one k-point, corrected for their size, and set against HSE06's band edges, with the energies of some that come near setting a limit from a larger supercell of 168 atoms", "program": "VASP 6.6.1, with our DFT code for the band edges and the permittivity, and pydefect 0.10.1 for the correction", "known_error": "Where two crystals' limits differed by 0.75 eV or more, the one with the lower value had reached the higher measured carrier density in 26 of 26 p-type pairs, mostly against three oxides, and 36 of 47 n-type ones, and in wide gaps the limits can be too hopeful by 0.7 eV or more."}, "notes": ["A limit is the Fermi level at which the first of these native defects costs nothing, and says nothing of whether a dopant dissolves or is shallow.", "The remaining notes are on the crystal's structure and ground state.", "The gap in r²SCAN is typically 20 to 30% too narrow, by our tests."], "caution": "Some of these results are doubtful; see the notes after them.", "structure": {"cell": {"a": 7.752, "c": 5.62}, "sites": [["Si", "6c", 0.082, 0.5125, 0], ["Si", "6c", 0.0863, 0.8329, 0.2921], ["N", "2a", 0, 0, 0.2927], ["N", "2b", "1/3", "2/3", 0.9444], ["N", "6c", 0.0034, 0.6852, 0.0386], ["N", "6c", 0.0455, 0.3902, 0.2727]], "relaxed_in": "r²SCAN", "starting_structure": "a calculated one from the Materials Project"}, "values": {"host_band_gap_eV": 6.13, "p_type_limit_above_valence_band_eV": -0.29, "n_type_limit_below_conduction_band_eV": 0.68, "growth_for_these_limits": "the best for each doping", "are_only_lower_bounds": true}, "ground_state": {"method": "r²SCAN", "program": "our DFT code", "energy_above_hull_meV_per_atom": 0, "magnetic_order": "none"}, "notes_on_the_results": {"notes": ["The limits are from vacancies of Si and N; interstitial Si and N; the antisites N on Si and Si on N. Of the sites of N, only three were calculated. Net charges are in brackets, with any spin. With its electrons paired, each is taken at its usual charges, or, if it has none, at growing charges of both signs, up to one that is too great for it, and beyond 4 only as far as its ions' full charges lead. Unpaired electrons are tried where one of those states has a level for them. A listed state needn't be the defect's stable one anywhere in the gap, and at a high charge may include carriers that the host traps beside it. The supercell has 84 atoms, and its images lie 9.6 Å apart. There, at one mean-value k-point, away from Γ, VASP relaxed 144 defect structures with PBEsol, and then, with r²SCAN, each defect's best at each charge that it held. A relaxation stops, often at its first step in the second functional, once it is predicted to gain under 4 meV more in the first or 8 meV in the second, and that gain is counted. One that runs out of steps may have up to 50 meV left. The size correction (after Kumagai and Oba) uses a static permittivity of 7.6 to 7.8 by axis.", "Aligned by the mean electrostatic potential, HSE06's valence-band top lies 0.70 eV below r²SCAN's, and its conduction-band bottom 0.10 eV above r²SCAN's, whose gap is 5.33 eV with the supercell's settings. The chemical potentials are bounded by the crystal's competing phases, calculated in our DFT code with r²SCAN at 0 K, and by N₂ at 1000 K and 1 bar, with free energies from CODATA and the NIST-JANAF tables. Any lower form of its own formula is ignored.", "With r²SCAN, VASP also relaxed the defects that come within 0.2 eV of setting a limit in a larger supercell, of 168 atoms whose images lie 13.4 Å apart, and corrected them likewise. That changed their energies by +0.07 eV for interstitial Si (4+), +0.06 eV for interstitial Si (3+, spin 1/2) and −0.06 eV for the Si vacancy (4−). The results include those changes, while the structures and the other defects' energies are the first cell's. The first cell alone gave a p-type limit of −0.27 eV and an n-type limit of 0.66 eV. In our tests, doubling the cell once more moved such defects' pinning levels by 0.03 eV on average, either way, and by 0.16 at most.", "p-type limit: −0.29 eV, counted from the valence-band top into the gap, and so inside the band. Only with the Fermi level there would interstitial Si (4+) cost nothing. In a gap this wide, the error in that edge leaves it open whether p-type doping is hindered. This is in the growth that favours p-type doping most, with chemical potentials, counted from the elements at 0 K, of −1.61 eV for Si and −1.03 eV for N, in equilibrium with N₂ gas at 1000 K and 1 bar.", "In that growth, with the Fermi level at the valence-band top, the formation energies, in the order in which the donors would pin it, are 1.14 eV for interstitial Si (4+), 0.93 eV for interstitial Si (3+, spin 1/2), 2.90 eV for Si on N (4+, spin 1/2), 4.09 eV for Si on N (5+), 3.24 eV for interstitial N (3+), 3.76 eV for Si on N (3+), 3.44 eV for interstitial N (2+, spin 1/2), 2.01 eV for the N vacancy (+), 5.90 eV for Si on N (2+, spin 1/2), 4.72 eV for interstitial N (+), 4.84 eV for Si on N (+) and 8.25 eV for N on Si (+). Where a defect costs more at a greater charge, by these energies it never takes that charge with the Fermi level in the gap. Interstitial Si (4+) has 4 N at 1.80 to 1.96 Å.", "n-type limit: 0.68 eV, counted from the conduction-band bottom into the gap. With the Fermi level there, the Si vacancy (4−) costs nothing. This is in the growth that favours n-type doping most, with chemical potentials, counted from the elements at 0 K, of 0.00 eV for Si and −2.24 eV for N, in equilibrium with elemental Si.", "In that growth, with the Fermi level at the conduction-band bottom, the formation energies, in the order in which the acceptors would pin it, are −2.71 eV for the Si vacancy (4−), −1.19 eV for the N vacancy (3−), −1.01 eV for interstitial N (3−), −0.48 eV for the N vacancy (2−, spin 1/2), −0.62 eV for the N vacancy (4−, spin 1/2), 0.10 eV for the Si vacancy (3−, spin 1/2), 2.09 eV for N on Si (5−), 3.52 eV for N on Si (7−), 2.45 eV for Si on N (4−, spin 1/2), 0.62 eV for the N vacancy (−), 1.98 eV for Si on N (3−), 2.98 eV for N on Si (4−, spin 1/2), 1.67 eV for interstitial N (2−, spin 1/2), 2.62 eV for Si on N (2−, spin 1/2), 4.77 eV for N on Si (3−), 3.01 eV for Si on N (−), 6.43 eV for N on Si (2−, spin 1/2), 3.60 eV for interstitial N (−) and 8.97 eV for N on Si (−). Where a defect costs more at a greater charge, by these energies it never takes that charge with the Fermi level in the gap. For a lower form of N on Si (7−) there is only a rough estimate from PBEsol, by which it would pin the Fermi level later. Around the Si vacancy (4−), its 4 nearest N (at first 1.73 Å away) move about 0.15 Å outwards.", "HSE06 often falls short in a gap this wide. DD-RSH-CAM, a hybrid whose exact exchange follows the crystal's screening in r²SCAN, puts the band edges 7.3 eV apart, by our DFT code and without spin–orbit coupling. With its edges in place of HSE06's, the same defects would give a p-type limit of 0.37 eV and an n-type limit of 1.16 eV. In our tests on four oxides and nitrides, published n-type limits lay within about 0.2 eV of DD-RSH-CAM's, and three p-type ones between the two hybrids'.", "The N vacancy (3+), the N vacancy (2+), N on Si (3+), N on Si (2+), Si on N (7+) and Si on N (6+) are left out, since each doesn't hold that charge here, and takes electrons from the valence band or from distant atoms. N on Si (6−) is left out, since it doesn't hold that charge here, and gives electrons to the conduction band or to distant atoms. Whether a defect holds a charge was tested only in PBEsol or r²SCAN, so a state that is left out might be held with the Fermi level between r²SCAN's band edge and HSE06's. The p-type limit lies beyond r²SCAN's own band edge, so such a state could pin the Fermi level sooner.", "A self-trapped hole in the perfect crystal, which isn't counted here, costs nothing with the Fermi level perhaps 0.29 eV above the valence-band top, so by this method it pins the Fermi level there first.", "Another form of this crystal is 3 meV per atom lower, so this one may be unstable to a distortion that this supercell can't hold."]}, "run_times": {"this_property": ["Our DFT code, r²SCAN single point (28 atoms, 36 k-points): 8 s on 4 vCPUs (AMD EPYC).", "Our DFT code, HSE06 single point with band energies (28 atoms, 24 k-points, bands at 1 k-point): 51 s on 16 vCPUs (AMD EPYC).", "Our DFT code, r²SCAN single point with band energies (28 atoms, 80 k-points, bands at 4 k-points): 10 s on 4 vCPUs (AMD EPYC).", "Our DFT code, r²SCAN DFPT Γ-point phonons, permittivity and Born charges with their ground state (28 atoms, 36 k-points, 36-point k-mesh for the density and further k-points of its own for the field's response): 52 s on 16 vCPUs (AMD EPYC).", "pydefect, finite-size charge corrections, 178 runs: 1 to 4 s each on 4 vCPUs, summing to 6.2 min.", "Our DFT code, r²SCAN DFPT permittivity and Born charges with their ground state (28 atoms, 36 k-points, 36-point k-mesh for the density and further k-points of its own for the field's response): 18 s on 16 vCPUs (AMD EPYC).", "Our DFT code, RPA@r²SCAN dielectric matrix at one q-point with its ground state (28 atoms, 2 k-points, 1,220 empty bands, 150 eV screening cutoff): 26 s on 16 vCPUs (AMD EPYC).", "Our DFT code, DD-RSH-CAM single point (28 atoms, 24 k-points): 44 s on 16 vCPUs (AMD EPYC).", "Our DFT code, DD-RSH-CAM's screened stand-in single point with band energies (28 atoms, 24 k-points, bands at 1 k-point): 56 s on 16 vCPUs (AMD EPYC).", "Its runs, timed or not, include those on the perfect crystal, and any on an element, but not those behind its hull of competing phases."]}}